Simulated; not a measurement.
{"formula": "Cu2NiF6", "space_group": "C2/m", "property": "magnetic ordering temperature, exchange couplings and magnons", "method": {"name": "r²SCAN+U (U = 3 eV on Cu and 2.4 eV on Ni) fit to collinear orders' energies, with a classical Monte Carlo", "program": "The DFT code and UppASD 6.0.2", "known_error": "On oxides and fluorides with a U it was mostly too low, and came within a quarter of the measured ordering temperature for 7 of 9 in our first test but only 1 of 11 in a second, where it gave 0.1 to 2 times the measured one, and it was far too high for a ferromagnetic iodide."}, "notes": ["The couplings are from the energies of collinear orders, with the relaxed crystal held. 25 runs were made, in cells of up to 18 atoms. The k-meshes have 45 to 90 points.", "The Curie–Weiss temperature is much rougher than an ordering temperature, and can have the wrong sign where couplings compete.", "With a U the couplings and magnons may still be too strong. Classical spins order too low, which can hide that in the temperature.", "The remaining notes are on the crystal's structure and ground state.", "In our tests on five chlorides and bromides, the gap in r²SCAN with a U was up to 1.5 eV too narrow. We have tested no fluoride, whose gap may be several eV too narrow.", "r²SCAN+U can choose the wrong magnetic order, or give one to a crystal that really has none.", "Where Cu is beyond divalent, the gap and the moments can be false: r²SCAN with a U gave both to LaCuO₃, whose films are paramagnetic metals (Wang et al., arXiv:2504.07369, 2025).", "With a U, an order of the d orbitals can distort a crystal far more than it really does."], "caution": "The crystal's structure or ground state is in some doubt; see the notes after the results.", "values": {"curie_temperature_K": null}, "structure": {"cell": {"a": 5.362, "b": 8.436, "c": 4.45, "beta": 94.1}, "sites": [["Cu", "4g", 0, 0.3279, 0], ["Ni", "2c", 0, 0, 0.5], ["F", "4i", 0.3387, 0, 0.7632], ["F", "8j", 0.1495, 0.1664, 0.2504]], "relaxed_in": "r²SCAN+U (U = 3 eV on Cu and 2.4 eV on Ni)", "starting_structure": "a calculated one from the Alexandria database"}, "ground_state": {"method": "r²SCAN+U", "program": "dft", "energy_above_hull_meV_per_atom": 40, "magnetic_order": "ferrimagnetic"}, "notes_on_the_results": {"notes": ["Without a U, this fit gave KCuF₃ five times its measured temperature, so with spins on Cu none of the figures below is given as a value.", "They are fitted to E = −Σ J e·e over pairs of unit vectors, so a positive J favours parallel spins. There are 16 couplings, out to 6.6 Å, which take in those of longer bonds. Of the couplings, 9 are too small to tell from none, and taken as none. The fit has no separate term for 5 bonds within that reach, the shortest at 5.52 Å, so their couplings are either missing or taken in by others. The fit misses the energies by 0.10 meV per spin, where those energies span 20 meV per spin. With only 7 of the couplings it misses by 0.25, so the others may be standing in for something else, and the results are rough. The spins are Cu 1.0 and Ni 2.0 μB, by the orders' net moments.", "The chief couplings in meV, each with the first atom's number of such neighbours and how their spins lie: Cu–Ni −4.86 (2 at 3.55 Å, opposed), −2.84 (2 at 3.66 Å, opposed), +0.34 (2 at 3.89 Å, opposed); Ni–Ni −0.28 (2 at 4.45 Å, parallel); Cu–Cu −0.14 (2 at 5.20 Å, parallel), −0.47 (1 at 5.53 Å, parallel), −0.17 (4 at 6.56 Å, parallel).", "All of one atom's couplings add up to: Cu +13.3, Ni +28.9 meV. In such a sum each counts as positive where it favours this order. In the model, parallel spins lie 20 meV per spin above this order, with the structure held.", "In the model this order is stable against every small turn, so no spiral, canting or other order lies lower.", "In a classical Monte Carlo (UppASD) it orders at 48 K, against 77 K in mean field. The Curie–Weiss temperature is −79 K for these classical spins.", "Magnons, by UppASD's linear spin-wave theory without anisotropy: their band is 29 meV wide, and long waves travel at 10 km/s in the fastest direction and 4.1 in the slowest.", "With the same couplings, quantum spins that all had one S would have mean-field and Curie–Weiss temperatures (S + 1)/S times as large as these classical ones. But the model's moments differ in size, and if the real spins do too, no such factor holds.", "The remaining notes are on the crystal's structure and ground state.", "The crystal's relaxation began in space group P-31m with 9 atoms in the primitive cell, and didn't keep that symmetry.", "In rougher runs, whose k-points may differ, another magnetic order lies only 2.6 meV per Cu or Ni atom above the one that is given, and has a gap in r²SCAN+U that is about 0.3 eV wider."]}, "run_times": {"this_property": ["r²SCAN+U single point, 14 runs (spin-polarised): from 12 s (9 atoms, 90 k-points) to 33 s (18 atoms, 48 k-points) on 4 vCPUs (AMD EPYC), summing to 5.1 min.", "r²SCAN+U single point, 11 runs (18 atoms, spin-polarised): from 9 s (48 k-points) to 16 s (50 k-points) on 16 vCPUs (AMD EPYC), summing to 2.0 min.", "UppASD, classical Heisenberg Monte Carlo temperature scan with the model's ground state and spin waves (3 spins and 20 couplings per cell, supercells of some thousands of spins): 17 s on 16 vCPUs (AMD EPYC).", "Together these used 57 vCPU-minutes."]}}